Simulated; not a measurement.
{"formula": "KW2O5(AsO4)", "space_group": "P2_12_12_1", "property": "orbital make-up of the electronic states", "method": {"name": "r²SCAN, with Löwdin's projections of the states", "program": "our DFT code", "known_error": "In our tests on 61 crystals, our DFT code and VASP agreed within 0.05 eV on a centre and 1 point on a share nine times in ten, but another choice of orbitals often changes a share by 10 to 60% of itself, and typically moves a centre by 0.1 eV, or by 0.3 for an early metal's d and 0.7 for a metal's p."}, "notes": ["Our DFT code projects the states on free atoms' orbitals, made orthogonal by Löwdin's method, and our own script averages over energy, so counts and shares are approximate.", "A shell's centre is the mean energy of the middle 80% of its filled states, over all its element's atoms, and its marks are the means around their 10% and 90% points. Its count includes its share of the bonds, so a formally empty shell has one too.", "What a shell has below the lowest energy that is counted, as in the 2s bands of N, O and F, is left out, so its count can be short.", "Energies are from the valence-band top, and states are counted down to −12 eV, or −17 for K 3p and As 4s. A shell may have gaps between its marks, so its centre is a mean and needn't be a level. Weight in a distant band can pull a mark far out, and the centre too.", "The shares of the highest filled and the lowest empty state are means over any states that are degenerate with them. Those within 0.3 eV can differ, since a flatter band nearby can outweigh that state.", "The rest of the states lies in shells that aren't named, such as most elements' outer s, or in no orbital, as between the atoms. Most metals' empty p shells aren't projected on, so their neighbours' counts and shares take in part of that weight.", "These states are calculated without spin–orbit coupling, which would split W 5d.", "The remaining notes are on the crystal's structure and ground state.", "The gap in r²SCAN is typically 20 to 30% too narrow, by our tests."], "structure": {"cell": {"a": 4.987, "b": 9.242, "c": 16.783}, "sites": [["K", "4a", 0.2253, 0.0491, 0.4084], ["W", "4a", 0.121, 0.0659, 0.6657], ["W", "4a", 0.1482, 0.6347, 0.4485], ["As", "4a", 0.1509, 0.2712, 0.2238], ["O", "4a", 0.0181, 0.7031, 0.8892], ["O", "4a", 0.0236, 0.2933, 0.1329], ["O", "4a", 0.0826, 0.8182, 0.2067], ["O", "4a", 0.0856, 0.6129, 0.7341], ["O", "4a", 0.1263, 0.2163, 0.9778], ["O", "4a", 0.1538, 0.4263, 0.8595], ["O", "4a", 0.1594, 0.016, 0.0903], ["O", "4a", 0.2356, 0.1008, 0.2465], ["O", "4a", 0.2485, 0.5029, 0.5142]], "relaxed_in": "r²SCAN", "starting_structure": "a measured one from the Crystallography Open Database"}, "values": {"filled_shells": {"K 3p": {"electrons_per_atom": 6.0, "centre_eV": -10.64, "lower_mark_eV": -10.7, "upper_mark_eV": -10.6}, "W 5d": {"electrons_per_atom": 3.1, "centre_eV": -4.1, "lower_mark_eV": -6.1, "upper_mark_eV": -2.3}, "As 4s": {"electrons_per_atom": 0.5, "centre_eV": -8.74, "lower_mark_eV": -8.9, "upper_mark_eV": -6.3}, "As 4p": {"electrons_per_atom": 1.1, "centre_eV": -4.73, "lower_mark_eV": -6.3, "upper_mark_eV": -2.1}, "O 2p": {"electrons_per_atom": 4.9, "centre_eV": -2.38, "lower_mark_eV": -5.5, "upper_mark_eV": -0.6}}, "shares_within_0.3_eV_of_the_valence_band_top_percent": {"O 2p": 99, "the rest": 1}, "shares_within_0.3_eV_of_the_conduction_band_bottom_percent": {"W 5d": 77, "O 2p": 20, "As 4p": 1, "the rest": 2}, "shares_of_the_highest_filled_state_percent": {"O 2p": 99, "the rest": 1}, "shares_of_the_lowest_empty_state_percent": {"W 5d": 79, "O 2p": 18, "As 4p": 1, "the rest": 2}}, "ground_state": {"method": "r²SCAN", "program": "our DFT code", "energy_above_hull_meV_per_atom": 0, "magnetic_order": "none"}, "notes_on_the_results": {"notes": ["The highest energy at which K 3p holds most of the states is −10.56 eV, and the next band begins 1.60 eV above that."]}, "run_times": {"this_property": ["Our DFT code, r²SCAN single point with density of states (52 atoms, 45 k-points, 264-point k-mesh for the density of states): 5.7 min on 16 vCPUs (AMD EPYC)."]}}